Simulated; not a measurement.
{"formula": "AgVF6", "space_group": "R-3", "property": "spin–orbit splittings at the band edges", "method": {"name": "r²SCAN with spin–orbit coupling", "program": "dft", "known_error": "In our tests on 11 semiconductors with no atom heavier than tellurium, r²SCAN's split-off energies were typically 5% under the measured ones (in Carrier and Wei, arXiv:cond-mat/0403409), while its gaps are usually too narrow, and its spin splittings have had only one test against measurement (Sakano et al., arXiv:1205.3005)."}, "notes": ["The bands, and so the gap, were made self-consistent with spin–orbit coupling, with no atom moved.", "The crystal has an inversion, which with time reversal keeps every level twofold, so no band's spins are split.", "Coordinates of k are in the reciprocal axes of the conventional cell.", "The remaining notes are on the crystal's structure and ground state.", "r²SCAN puts Cu's and Ag's filled d levels too high, so such a compound's gap is typically 1 to 2 eV too narrow, and can close."], "structure": {"cell": {"a": 5.138, "c": 14.58}, "sites": [["Ag", "3a", 0, 0, 0], ["V", "3b", 0, 0, 0.5], ["F", "18f", -0.0188, 0.2741, 0.5712]], "relaxed_in": "r²SCAN", "starting_structure": "a calculated one from the Alexandria database"}, "values": {"r²SCAN_gap_without_the_coupling_eV": 1.2, "r²SCAN_gap_with_the_coupling_eV": 1.15, "valence_top_at": "zone-boundary point k = (0.5, 0, 0.5)", "conduction_bottom_at": "zone-boundary point k = (0.5, 0, 0.5)", "valence_spin_splitting_meV": 0, "valence_spin_splitting_coefficient_α_eV_Å": 0, "conduction_spin_splitting_meV": 0, "conduction_spin_splitting_coefficient_α_eV_Å": 0}, "ground_state": {"method": "r²SCAN", "program": "dft", "energy_above_hull_meV_per_atom": 0, "magnetic_order": "none"}, "notes_on_the_results": {"notes": ["Without the coupling, the conduction edge at the zone-boundary point k = (0.5, 0, 0.5) has three levels within 178 meV. With it, the second pair of levels there lies 92 meV higher than the first, and the third 188 meV higher. The closest fit to one threefold level has a split-off energy of 49 meV. That doesn't count as a value, since unrelated levels can fit so small an energy by chance.", "Without the coupling, the valence edge isn't a threefold level that lies clear of the other bands, so it gets no split-off energy."]}, "run_times": {"this_property": ["r²SCAN+SOC single point with band energies (8 atoms, 98 k-points, with a search for the band edges over many further k-points): 11 s on 16 vCPUs (Intel Xeon)."]}}